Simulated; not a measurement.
{"formula": "Hf2PtCu", "space_group": "P2_1/m", "property": "plasma frequency and Fermi velocity", "method": {"name": "r²SCAN", "program": "The DFT code and BoltzTraP2 26.3.1", "known_error": "In our tests on 28 metals, its plasma frequencies missed the measured ones by 13% in the median and were mostly too high, most of all in the magnets Fe and FeSn, at 1.7 and 2.6 times the measured."}, "notes": ["BoltzTraP2 interpolated the bands from 1024 irreducible k-points. The sums over the Fermi surface are at 300 K, without spin–orbit coupling. The plasma frequency is Drude's, unscreened. All electrons are taken to have one mean free path λ, which isn't calculated. Correlations that make electrons heavier are left out."], "values": {"plasma_frequency_eV": 3.05, "rms_fermi_velocity_1e5_m_per_s": 3.34, "resistivity_times_mean_free_path_1e-16_ohm_m2": 19.0, "lowest_plasma_frequency_eV": 2.58, "highest_plasma_frequency_eV": 3.49, "resistivity_times_mean_free_path_along_best_axis_1e-16_ohm_m2": 15.7, "resistivity_times_mean_free_path_along_worst_axis_1e-16_ohm_m2": 23.3}, "structure": {"cell": {"a": 5.204, "b": 4.255, "c": 6.657, "beta": 104.5}, "sites": [["Hf", "2e", 0.2236, 0.25, 0.4379], ["Hf", "2e", 0.2057, 0.25, 0.9371], ["Pt", "2e", 0.6736, 0.25, 0.2841], ["Cu", "2e", 0.6629, 0.25, 0.7959]], "relaxed_in": "r²SCAN", "starting_structure": "a calculated one from the Alexandria database"}, "ground_state": {"method": "r²SCAN", "program": "dft", "energy_above_hull_meV_per_atom": 3, "magnetic_order": "none"}, "notes_on_the_results": {"notes": ["The plasma frequency is 3.49 eV along b, 3.01 at 5° from c and 2.58 at 5° from the normal to the bc plane, with a root mean square of 3.05. On their own k-mesh, these sums have 0.57 states per eV and atom at the Fermi level.", "The resistivity times λ is 15.7 × 10⁻¹⁶ Ω m² along b, 19.4 at 4° from the normal to the ab plane and 23.3 at 4° from a, with a harmonic mean of 19.0."]}, "run_times": {"this_property": ["r²SCAN single point with band energies, 5 runs (8 atoms, 288 k-points): from 11 s (bands at 155 k-points) to 24 s (bands at 1,024 k-points) on 16 vCPUs (AMD EPYC), summing to 84 s.", "BoltzTraP2, band interpolation and Boltzmann transport, 3 runs (8 atoms, 5 bands): from 2 s (155 irreducible k-points) to 6 s (1,024 irreducible k-points) on 4 vCPUs (AMD EPYC), summing to 11 s.", "Together these used 23 vCPU-minutes."]}}